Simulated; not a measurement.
{"formula": "ZrAu2", "space_group": "I4/mmm", "property": "relaxed structure and ground state", "method": {"name": "SCAN", "program": "VASP 6.6.1", "in_general": "The crystal is relaxed with density functional theory in VASP, a plane-wave PAW code, using SCAN, a meta-GGA functional, with spin. DFT starts from a learned potential's guess (PET-MAD or PET-OMat) where that lies near the starting structure, and from the starting structure too where the guess goes far. A few collinear magnetic orders are tried wherever a moment survives, and the relaxation keeps the starting symmetry unless such an order lowers it. All this is at 0 K, for perfectly ordered crystals, without zero-point energy, spin–orbit coupling, a Hubbard U or long-range dispersion forces. VASP gives the energies, forces and stresses, and our own optimiser moves the atoms and the cell, with the stress corrected for the finite cutoff."}, "structure": {"cell": {"a": 3.56, "c": 8.704}, "sites": [["Zr", "2a", 0, 0, 0], ["Au", "4e", 0, 0, 0.3317]], "relaxed_in": "SCAN", "starting_structure": "a calculated one from the Materials Project", "before_relaxation": {"space_group": "I4/mmm", "cell": {"a": 3.57, "c": 8.831}, "sites": [["Zr", "2a", 0, 0, 0], ["Au", "4e", 0, 0, 0.3317]]}}, "values": {"volume_Å3_per_atom": 18.38, "density_g_per_cm3": 14.61, "formation_energy_eV_per_atom": -0.821, "band_gap_eV": 0.0, "magnetic_order": "ferromagnetic", "net_spin_moment_μB_per_formula_unit": 0.19, "largest_atomic_spin_moment_μB": 0.11}, "notes_on_the_results": {"notes": ["Relaxed ZrAu₂: space group I4/mmm, 3 atoms in the primitive cell, 18.38 Å³ per atom, 14.61 g/cm³", "Neighbours: Zr has 10 Au (2 at 2.89 and 8 at 2.91 Å) and 4 Zr at 3.56 Å. Au has 5 Zr (1 at 2.89 and 4 at 2.91 Å) and 5 Au (4 at 2.89 and 1 at 2.93 Å).", "Formation energy: −0.821 eV per atom, from ω-Zr (space group P6/mmm; SCAN puts this form 15 meV per atom lower than hcp Zr) and fcc Au (space group Fm-3m).", "Magnetism: undecided, since no order with opposed spins was tried. The results here are for parallel spins, which make it ferromagnetic, with a net moment of 0.19 μB per formula unit (μ₀M = 0.041 T). The moments within atomic spheres, whose radii are about 0.4 of each atom's shortest bond and so grow with it, are Zr 0.11 μB. DFT often gives a metal weak moments that the real one lacks, so these may not be real.", "This is the lowest state found from two collinear starts. On the structure relaxed from parallel spins, rougher runs with fewer k-points give the states these energies in meV per Zr: parallel, −8.4; no moments, 0. With each relaxed and with the full k-points, the best other state lies 5.2 meV per Zr higher.", "Band gap (SCAN): none, so it is a metal. The density of states at the Fermi level, averaged over about 0.1 eV, is 0.38 per eV per atom. Its spin polarisation is 36%, in favour of the majority spin."]}, "run_times": {"this_calculation": ["VASP, SCAN single point, 3 runs (3 atoms, light settings): from 45 s (512 k-points) to 12 min (75 k-points, spin-polarised) on 4 vCPUs (AMD EPYC), summing to 15 min.", "The learned potential PET-OMat, finite-difference Hessian to precondition DFT's relaxation, 3 runs (3 atoms): 9 to 13 s each on 4 vCPUs (AMD EPYC), summing to 33 s.", "VASP, SCAN relaxation (3 atoms, 400 k-points, 3 steps): 3.8 min on 4 vCPUs (AMD EPYC).", "VASP, SCAN relaxation, 2 runs (3 atoms, 1,944 k-points, 3 steps): 1.9 min and 8.3 min (spin-polarised) on 16 vCPUs (AMD EPYC).", "VASP, SCAN single point with band energies (3 atoms, 1,944 k-points, bands at 184 k-points, spin-polarised): 6.5 min on 16 vCPUs (AMD EPYC).", "Together these used 5.7 vCPU-hours."]}}